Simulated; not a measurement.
{"formula": "BiIn2SbO8", "space_group": "Cmmm", "property": "Raman spectrum", "method": {"name": "harmonic modes at Γ, from force constants, Born charges and Raman tensors by perturbation theory in r²SCAN, with Placzek's formula for a powder's areas at 532 nm and 300 K, off resonance", "program": "The DFT code, with our own scripts for the modes, their symmetries and their areas", "known_error": "In our tests on 40 insulators, half of 110 measured Raman lines were met within 1.4%, and nine in ten within 7%."}, "notes": ["Strongest means of largest area. Widths aren't calculated, and a narrow line may stand taller.", "Only a few kinds of bond are examined in naming a mode's motion, so it may also stretch others.", "The vibrations are calculated without spin–orbit coupling, which can shift them with such heavy atoms.", "The remaining notes are on the crystal's structure and ground state.", "The gap of an oxide of Zn, Cd, In or tetravalent Sn in r²SCAN is often half the real one."], "caution": "Some of these results are doubtful; see the notes after them.", "values": {"lines_allowed_by_symmetry": 15, "strongest_line_cm-1": null, "strongest_line_percent_of_area": null, "strongest_line_efficiency_1e-9_per_cm_per_sr": null, "total_efficiency_1e-9_per_cm_per_sr": null, "lines": [{"frequency_cm-1": 88, "symmetry": "B1g", "area_percent_of_strongest": null, "kinetic_energy_and_motion": "O 100%"}, {"frequency_cm-1": 108, "symmetry": "B2g", "area_percent_of_strongest": null, "kinetic_energy_and_motion": "In 90%"}, {"frequency_cm-1": 140, "symmetry": "B3g", "area_percent_of_strongest": null, "kinetic_energy_and_motion": "In 99%"}, {"frequency_cm-1": 227, "symmetry": "B1g", "area_percent_of_strongest": null, "kinetic_energy_and_motion": "O 100%"}, {"frequency_cm-1": 249, "symmetry": "Ag", "area_percent_of_strongest": null, "kinetic_energy_and_motion": "In 97%"}, {"frequency_cm-1": 258, "symmetry": "B2g", "area_percent_of_strongest": null, "kinetic_energy_and_motion": "O 94%"}, {"frequency_cm-1": 347, "symmetry": "B1g", "area_percent_of_strongest": null, "kinetic_energy_and_motion": "O 100%"}, {"frequency_cm-1": 427, "symmetry": "B3g", "area_percent_of_strongest": null, "kinetic_energy_and_motion": "O 100%; stretches Bi–O"}, {"frequency_cm-1": 432, "symmetry": "B2g", "area_percent_of_strongest": null, "kinetic_energy_and_motion": "O 100%"}, {"frequency_cm-1": 514, "symmetry": "B3g", "area_percent_of_strongest": null, "kinetic_energy_and_motion": "O 99%; stretches Sb–O"}, {"frequency_cm-1": 527, "symmetry": "B2g", "area_percent_of_strongest": null, "kinetic_energy_and_motion": "O 96%"}, {"frequency_cm-1": 559, "symmetry": "Ag", "area_percent_of_strongest": null, "kinetic_energy_and_motion": "O 98%; stretches Bi–O"}, {"frequency_cm-1": 599, "symmetry": "Ag", "area_percent_of_strongest": null, "kinetic_energy_and_motion": "O 100%; stretches Sb–O"}, {"frequency_cm-1": 675, "symmetry": "Ag", "area_percent_of_strongest": null, "kinetic_energy_and_motion": "O 99%; stretches Bi–O"}, {"frequency_cm-1": 735, "symmetry": "Ag", "area_percent_of_strongest": null, "kinetic_energy_and_motion": "O 100%; stretches Sb–O"}], "optical_modes_by_where_symmetry_allows_them": {"Raman": "5Ag + 3B1g + 4B2g + 3B3g", "infrared": "6B1u + 6B2u + 5B3u", "neither Raman nor infrared": "Au"}, "mean_electronic_permittivity": 5.13}, "structure": {"cell": {"a": 6.72, "b": 6.997, "c": 6.54}, "sites": [["Bi", "2a", 0, 0, 0], ["In", "4l", 0, 0.5, 0.2563], ["Sb", "2d", 0, 0, 0.5], ["O", "4g", 0.3039, 0, 0], ["O", "4h", 0.2911, 0, 0.5], ["O", "8n", 0, 0.1865, 0.2625]], "relaxed_in": "r²SCAN", "starting_structure": "a calculated one from the Alexandria database"}, "ground_state": {"method": "r²SCAN", "program": "dft", "energy_above_hull_meV_per_atom": 31, "magnetic_order": "none"}, "notes_on_the_results": {"notes": ["In r²SCAN the least direct gap is only 0.31 eV, under our limit of 0.7 eV, below which a response of third order depends strongly on the gap, and may not be converged. So the lines' areas are unsettled, and nothing that rests on them counts as a value.", "By the unsettled areas, the line of largest area, at 675 cm⁻¹ and of symmetry Ag, has an efficiency of 2375 × 10⁻⁹ per cm and steradian, and 42% of the area of all the lines. Together, they have 5598 × 10⁻⁹ per cm and steradian.", "The line at 559 cm⁻¹ is 76% as strong as the strongest, so the calculation's error could make them change places.", "In the vibration at 675 cm⁻¹, with the largest move of an atom taken as 0.1 Å, the first-order changes of length include 0.00 to +0.04 Å for Sb–O (1.96 to 2.03 Å long, and changing most at 1.96), −0.10 to −0.02 Å for Bi–O (2.04 to 2.16 Å long, and changing most at 2.04) and −0.03 to +0.07 Å for In–O (2.12 to 2.19 Å long, and changing most at 2.13).", "For the three strongest lines by the unsettled areas, the sites with at least 15% of the kinetic energy are: O1 (83%) in the Ag line at 675 cm⁻¹; O3 (95%) in the Ag line at 559 cm⁻¹; O2 (67%) and O3 (27%) in the Ag line at 735 cm⁻¹. An element's sites are numbered in the structure's order.", "With a least direct gap of only 0.31 eV in r²SCAN, the Raman strengths are rough, and in our test a gap of 1.2 eV gave ZnO the wrong strongest line. They grow fast as a gap narrows, so any error in the gap shows in them, and a laser of 2.33 eV that is near the real gap, or above it, gives other strengths, by resonance.", "A separate calculation of its harmonic spectrum, by frozen waves, found no imaginary mode at its own wavevectors."]}, "run_times": {"this_property": ["r²SCAN DFPT Γ-point phonons, permittivity and Born charges with their ground state (12 atoms, 256 k-points, further k-points of its own for the field's response): 82 s on 16 vCPUs (AMD EPYC).", "r²SCAN DFPT Raman tensors and χ⁽²⁾ with their ground state (12 atoms, 100 k-points, 567-point k-mesh for the density and further k-points of its own for the field's response): 6.2 min on 16 vCPUs (Intel Xeon).", "Together these used 2.0 vCPU-hours."]}}